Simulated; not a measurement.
{"formula": "Y2Co5B4", "space_group": "Fmmm", "property": "magnetic ordering temperature, exchange couplings and magnons", "method": {"name": "r²SCAN linear response, with a classical Monte Carlo", "program": "The DFT code and UppASD 6.0.2"}, "notes": ["The spins are turned slightly, with all the electrons free to relax, and the energy is mapped on E = −Σ J e·e over pairs of unit vectors, so a positive J favours parallel spins.", "The Curie–Weiss temperature is much rougher than an ordering temperature, and can have the wrong sign where couplings compete.", "A coupling's neighbours are the number of such pairs that an atom of its first site has, on average.", "An element's sites are numbered as they come in the structure.", "The remaining notes are on the crystal's structure and ground state.", "r²SCAN puts the magnetic metals Cr, Fe and Co too low in energy beside many of their compounds, so one that has been made can seem unstable, most of all where that element is among its competing phases.", "r²SCAN can give a metal moments that are too large, or that the real one lacks, and can choose the wrong order."], "caution": "Some of these results are doubtful; see the notes after them.", "structure": {"cell": {"a": 5.037, "b": 9.22, "c": 10.594}, "sites": [["Y", "8i", 0, 0, 0.3562], ["Co", "4a", 0, 0, 0], ["Co", "8e", 0.25, 0.25, 0], ["Co", "8f", 0.25, 0.25, 0.25], ["B", "16m", 0, 0.1593, 0.1302]], "relaxed_in": "r²SCAN", "starting_structure": "a calculated one, made by putting other elements into a structure from the Materials Project or the Crystallography Open Database and relaxing it with the learned potential PET-OMat"}, "values": {"curie_temperature_K": 148, "mean_field_temperature_K": 168, "curie_weiss_temperature_K": 168, "model_keeps_the_order": true, "magnon_bandwidth_meV": 214, "spin_wave_stiffness_meV_Å2": 1370, "exchange_stiffness_pJ_per_m": 2.3, "mean_spins_with_what_they_induce_μB": {"Co1": 0.52}, "chief_couplings": [{"pair": "Co1–Co1", "distance_Å": 5.04, "neighbours": 2, "J_meV": 0.33}, {"pair": "Co1–Co1", "distance_Å": 5.25, "neighbours": 4, "J_meV": 2.9}, {"pair": "Co1–Co1", "distance_Å": 5.87, "neighbours": 4, "J_meV": 2.7}, {"pair": "Co1–Co1", "distance_Å": 7.02, "neighbours": 4, "J_meV": 2.05}, {"pair": "Co1–Co1", "distance_Å": 8.64, "neighbours": 8, "J_meV": 0.56}, {"pair": "Co1–Co1", "distance_Å": 9.22, "neighbours": 2, "J_meV": 1.39}, {"pair": "Co1–Co1", "distance_Å": 9.22, "neighbours": 4, "J_meV": 0.08}]}, "ground_state": {"method": "r²SCAN", "program": "dft", "energy_above_hull_meV_per_atom": 24, "magnetic_order": "ferromagnetic"}, "notes_on_the_results": {"notes": ["In this calculation it is a metal.", "All of one atom's couplings add up to: Co1 +43.5 meV. The model fades them out between 12 and 24 Å, and each sum is of the faded ones, though the chief couplings are given whole.", "In the model this order is stable against every small turn, so no spiral, canting or other order lies lower.", "Moments this small change their size as they turn, which the model leaves out, so the temperatures may be wrong by a factor of two or more.", "The magnons are from linear spin-wave theory without anisotropy. Their stiffness is the geometric mean of three principal values that run from 830 to 2000 meV Å². The higher magnons would be broadened by the electrons' spin flips. The model holds these small moments at a fixed size, so its magnons may be far off.", "The response is on a k-mesh of 1,000 points, with a smearing of 0.1 eV.", "A metal's distant couplings converge slowly. In our test on 142 metals of up to 16 atoms, by the force theorem, a k-mesh 1.5 times as fine, with the couplings faded out by 36 Å, changed the mean-field temperature by a median 1%. It changed those stiffnesses and magnon speeds that we would give as values by a median 3%, and one in ten by over 14%, and it reversed the order's stability against small turns in 9 of the metals."]}, "run_times": {"this_property": ["r²SCAN single point (11 atoms, 144 k-points, spin-polarised, light settings): 15 s on 4 vCPUs (AMD EPYC).", "r²SCAN single point with exchange couplings (11 atoms, 10×10×10 k-mesh, spin-polarised): 16 min on 8 vCPUs (Intel Xeon).", "UppASD, classical Heisenberg Monte Carlo temperature scan with the model's ground state and spin waves (1 spin and 236 couplings per cell, supercells of some thousands of spins): 3.6 min on 2 vCPUs (AMD EPYC).", "Together these used 2.3 vCPU-hours."]}}